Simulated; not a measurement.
{"formula": "ScZn2In", "space_group": "P4/mmm", "property": "Bader charges", "method": {"name": "r²SCAN, with Bader's analysis of the density", "program": "our DFT code", "known_error": "In our tests on over 100 crystals, our DFT code's and VASP's mean charges of an element differed by 0.01 e in the median, and by about 0.3 e at most, in perchlorates, where our DFT code's match a calculation with all the electrons."}, "notes": ["A Bader charge is not an oxidation state: in a salt it's usually smaller, and in an alloy it also counts how the atoms share the space.", "Our own script averages the atoms' charges, and gives any maximum of the density on a bond between two like atoms of a non-metal or metalloid to those atoms.", "Electrons between the atoms, as in an electride, count as an atom's unless the density has a maximum there."], "values": {"mean_charges_e": {"Sc": 1.43, "Zn": -0.47, "In": -0.48}, "mean_basin_volumes_Å3": {"Sc": 11.9, "Zn": 18.9, "In": 23.4}}, "structure": {"cell": {"a": 4.215, "c": 4.117}, "sites": [["Sc", "1a", 0, 0, 0], ["Zn", "2e", 0, 0.5, 0.5], ["In", "1c", 0.5, 0.5, 0]], "relaxed_in": "r²SCAN", "starting_structure": "a calculated one from the Alexandria database"}, "ground_state": {"method": "r²SCAN", "program": "our DFT code", "energy_above_hull_meV_per_atom": 51, "magnetic_order": "none"}, "run_times": {"this_property": ["Our DFT code, r²SCAN single point with Bader charges (4 atoms, 2,662 k-points): 18 s on 4 vCPUs (AMD EPYC)."]}}